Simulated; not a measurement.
{"formula": "Zr3InN", "space_group": "C2/m", "property": "orbital make-up of the electronic states", "method": {"name": "r²SCAN, with Löwdin's projections of the states", "program": "our DFT code", "known_error": "In our tests on 61 crystals, our DFT code and VASP agreed within 0.05 eV on a centre and 1 point on a share nine times in ten, but another choice of orbitals often changes a share by 10 to 60% of itself, and typically moves a centre by 0.1 eV, or by 0.3 for an early metal's d and 0.7 for a metal's p."}, "notes": ["Our DFT code projects the states on free atoms' orbitals, made orthogonal by Löwdin's method, and our own script averages over energy, so counts and shares are approximate.", "A shell's centre is the mean energy of the middle 80% of its filled states, over all its element's atoms, and its marks are the means around their 10% and 90% points. Its count includes its share of the bonds, so a formally empty shell has one too.", "What a shell has below the lowest energy that is counted, as in the 2s bands of N, O and F, is left out, so its count can be short.", "Energies are from the Fermi level, and states are counted down to −12 eV, or −17 for In 5s. A shell may have gaps between its marks, so its centre is a mean and needn't be a level. Weight in a distant band can pull a mark far out, and the centre too.", "Densities of states are of both spins, and are converged to about 5%, except beside narrow peaks and in dips. Those at the Fermi level are averaged over about 0.1 eV, so beside a steep edge they take in its tail.", "The rest of the states lies in shells that aren't named, such as most elements' outer s, or in no orbital, as between the atoms. Most metals' empty p shells aren't projected on, so their neighbours' counts and shares take in part of that weight.", "These states are calculated without spin–orbit coupling, which would split In 5p."], "values": {"filled_shells": {"Zr 4d": {"electrons_per_atom": 2.8, "centre_eV": -1.84, "lower_mark_eV": -5.2, "upper_mark_eV": -0.4}, "In 5s": {"electrons_per_atom": 1.1, "centre_eV": -5.65, "lower_mark_eV": -8.1, "upper_mark_eV": -2.4}, "In 5p": {"electrons_per_atom": 2.3, "centre_eV": -2.52, "lower_mark_eV": -6.3, "upper_mark_eV": -0.5}, "N 2p": {"electrons_per_atom": 4.0, "centre_eV": -4.99, "lower_mark_eV": -5.7, "upper_mark_eV": -3.5}}, "states_at_the_fermi_level_per_eV_per_atom": 0.37, "mean_states_per_eV_per_atom_in_ranges_from_the_fermi_level": {"−1.5 to 0 eV": 0.83, "−0.3 to 0 eV": 0.48, "0 to 0.3 eV": 0.35, "0 to 1.5 eV": 0.53}, "shares_at_the_fermi_level_percent": {"Zr 4d": 78, "In 5p": 13, "N 2p": 2, "In 5s": 2, "the rest": 6}, "states_at_the_fermi_level_per_eV_per_atom_of_its_element": {"Zr 4d": 0.48, "In 5s": 0.03, "In 5p": 0.23, "N 2p": 0.035}}, "structure": {"cell": {"a": 11.893, "b": 3.262, "c": 11.062, "beta": 118.16}, "sites": [["Zr", "4i", 0.1204, 0, 0.2291], ["Zr", "4i", 0.131, 0, 0.7308], ["Zr", "4i", 0.3703, 0, 0.0154], ["In", "4i", 0.3771, 0, 0.5197], ["N", "4i", 0.2522, 0, 0.1301]], "relaxed_in": "r²SCAN", "starting_structure": "a calculated one from the Alexandria database"}, "ground_state": {"method": "r²SCAN", "program": "our DFT code", "energy_above_hull_meV_per_atom": 75, "magnetic_order": "none"}, "notes_on_the_results": {"notes": ["Within 1.5 eV of the Fermi level the density of states, per eV and atom and averaged over about 0.1 eV, is highest (1.09) at −1.00 eV. It stays above half of that from −2.03 to −0.18 eV, which reaches beyond those 1.5 eV. Within 1.5 eV of the Fermi level it is lowest (0.33) at +0.15 eV.", "The remaining notes are on the crystal's structure and ground state.", "The crystal lies 75 meV per atom above another structure of this formula, one built by analogy with a form of Zr₃AlN, in space group Cmcm."]}, "run_times": {"this_property": ["Our DFT code, r²SCAN single point with density of states (10 atoms, 11×11×11 k-mesh, 21×21×21 k-mesh for the density of states): 3.7 min on 16 vCPUs (AMD EPYC)."]}}